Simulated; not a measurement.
{"formula": "NaGa2I3", "space_group": "I4/mmm", "property": "electric field gradients and quadrupole couplings", "method": {"name": "r²SCAN+rVV10", "program": "dft", "known_error": "In our tests on 74 crystals, 83 quadrupole couplings of various elements lay typically 10% from the measured ones, and within 25% four times in five, though small ones can be far off."}, "notes": ["The gradients are for atoms at rest. Vzz is the tensor's principal value of largest size. A coupling is the size of eQVzz/h, for the isotope's tabulated quadrupole moment Q (Stone, IAEA, INDC(NDS)-0833, 2021). A site's number counts its element's sites in the structure's order.", "Spin–orbit coupling is left out, which can move the gradients at and beside I. In our tests it moved some heavy elements' by next to nothing, and Bi's in Bi₂Se₃ by over half.", "The remaining notes are on the crystal's structure and ground state.", "The gap of a halide in r²SCAN+rVV10 is typically 25 to 35% too narrow, by our tests."], "values": {"sites": {"Na": {"Vzz_1e21_V_per_m2": -0.17, "asymmetry": 0.0, "isotope": "23Na", "quadrupole_coupling_size_MHz": 0.428, "highest_NQR_line_MHz": 0.214}, "Ga": {"Vzz_1e21_V_per_m2": 0.78, "asymmetry": 0.0, "isotope": "69Ga", "quadrupole_coupling_size_MHz": 3.24, "highest_NQR_line_MHz": 1.62}, "I1": {"Vzz_1e21_V_per_m2": 10.9, "asymmetry": 0.0, "Vzz_axis": "along c (towards a neighbouring Ga)", "isotope": "127I", "quadrupole_coupling_size_MHz": 182, "highest_NQR_line_MHz": 54.5}, "I2": {"Vzz_1e21_V_per_m2": -6.26, "asymmetry": 0.0, "Vzz_axis": "along c (along its bonds to Ga and Na)", "isotope": "127I", "quadrupole_coupling_size_MHz": 104, "highest_NQR_line_MHz": 31.2}}}, "structure": {"cell": {"a": 4.578, "c": 19.449}, "sites": [["Na", "2a", 0, 0, 0], ["Ga", "4e", 0, 0, 0.3342], ["I", "2b", 0, 0, 0.5], ["I", "4e", 0, 0, 0.1634]], "relaxed_in": "r²SCAN+rVV10", "starting_structure": "a calculated one from the Alexandria database"}, "ground_state": {"method": "r²SCAN+rVV10", "program": "dft", "energy_above_hull_meV_per_atom": 96, "magnetic_order": "none"}, "notes_on_the_results": {"notes": ["By Löwdin's projections, I1's p orbital along the axis of Vzz holds 1.70 electrons, and the two across it 1.89 each on average; I2's p orbital along the axis of Vzz holds 1.80 electrons, and the two across it 1.70 each on average. These counts move charge from anions to cations, so they compare only between sites with like neighbours, and to about 0.03 electron. In our tests an imbalance of under 0.2 electron followed the gradient poorly."]}, "run_times": {"this_property": ["r²SCAN+rVV10 single point with electric field gradients (6 atoms, 243 k-points): 17 s on 4 vCPUs (Intel Xeon).", "r²SCAN+rVV10 single point (6 atoms, 243 k-points): 19 s on 4 vCPUs (Intel Xeon).", "Together these used 2.4 vCPU-minutes."]}}